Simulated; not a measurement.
{"material": "amorphous As₄₀Se₆₀", "family": "infrared chalcogenide glasses", "design": {"base": "As", "second": "Se", "second_percent": 60, "third": null, "third_percent": 0, "fourth": null, "fourth_percent": 0}, "nominal_atomic_percent": {"As": 40.0, "Se": 60.0}, "method": "A learned potential (a NEP) cooled 6 melts of about 100 atoms (starting temperature 1200 K) at 0.7 K/ps, under 0.3 GPa, and another, PET-MAD, annealed them. r²SCAN+rVV10 then relaxed each glass's atoms and volume at 0 K. The melts were cooled under a load, which was chosen to bring six trial glasses near their measured densities. So fast a quench leaves more disorder than a real glass has, and the composition may really crystallise or unmix. The cells were relaxed in r²SCAN+rVV10 at one k-point, without spin, first by VASP and then more tightly by our DFT code, which moved a cell's atoms by up to 0.53 Å. The density, the neighbours, the spectrum and HSE06's levels are our DFT code's, of the cells as it left them. The moduli, the formation energy and any dielectric constant are VASP's, of the cells as VASP had left them. A cell counts as relaxed if no force is over 0.15 eV/Å. A learned potential proposes how the ions follow a strain or a field, and directions in which it slides are pinned. That can leave one cell's modulus a fifth too high. The moduli are Voigt's averages, an upper bound. Neighbours are counted within 0.4 Å of the sum of their covalent radii but not across four-membered rings, and their means are over the atoms. The mean bond length averages each kind of bond's median. The formation energy is from the elements' crystals and molecules, whose runs had their own cutoff and k-meshes, with no correction. The electrons' responses are plain r²SCAN's. The spectrum is our DFT code's, of independent electrons on a 2×2×2 mesh, with the empty bands raised by HSE06's shift. Tauc's line is fitted where α is 100,000 to 400,000 per cm. The index is at 1550 nm, from that spectrum alone. The index leaves out the defects' absorption, below the Tauc gap or under 0.25 eV in r²SCAN. From that cut up to the foot of the range of Tauc's fit, or to 0.2 eV above the cut if that is higher, ε₂ is capped by a curve of Tauc's form, (1 − cut/E)², which is scaled to meet the spectrum there, so that ε₂ falls to zero with no step. That shape is a choice. The index's standard error holds the cut and the cap still. A nearly gapless cell's index can be a fifth from the others'. The gap between a cell's HSE06 levels is left out where its gap at Γ in r²SCAN+rVV10 is under 0.25 eV, as such a cell may have a lower state with spin. In plain r²SCAN the mean gap of the cells whose HSE06 gaps are given is 0.93 eV at Γ, but 0.81 eV on the spectrum's mesh, so a gap at Γ can overstate a cell's band gap.", "check_against_measurements": {"summary": "Against measurements on chalcogenide films and glasses, this method's mean error, and its root-mean-square error in a change, were: density 3% low and 4% (32 cases, and 1 with no value); Young's modulus 14% low and 20% (32 cases); index 7% high and 11% (18 cases); dielectric constant κ 4% high and 24% (8 cases, and 2 with no value); Tauc gap 22% low and 29% (27 cases). Over amorphous materials of all sorts, they were 1% high and 2% for 50 bond lengths, and 1% high and 13% for 53 coordination numbers. Between like materials the Tauc gap did no better than predicting no change. There were too few cases to judge dielectric constant κ. No formation energy or thermal conductivity was compared. The check didn't have the cap on the spectrum, or our DFT code's relaxation, spectra and levels, so the errors with those are untested.", "properties": {"density": {"bar": "met", "least_change_taken_as_resolved": "10%"}, "Young's modulus": {"bar": "missed, with an error in a change of 20%, against a bar of 13% and 44% for predicting no change", "least_change_taken_as_resolved": "22%"}, "refractive index": {"bar": "missed, with an error in a change of 11%, against a bar of 3.5% and 22% for predicting no change", "least_change_taken_as_resolved": "13%"}, "mean bond length": {"bar": "missed, with an error in a change of 2.7% among films, against a bar of 2% and 22% for predicting no change", "least_change_taken_as_resolved": "4%"}, "mean coordination number": {"bar": "missed, with an error in a change of 13% (15% among films), against a bar of 10% and 69% for predicting no change", "least_change_taken_as_resolved": "17%"}}, "failed": {"Tauc gap, between like materials": "an error in a change of 29%, against a bar of 9% and 24% for predicting no change"}}, "density_g_per_cm3": {"mean": 4.393, "standard_error": 0.023, "cells": 6}, "youngs_modulus_gpa": null, "refractive_index": {"mean": 2.822, "standard_error": 0.015, "cells": 6}, "static_dielectric_constant": {"mean": 10.766, "standard_error": 0.511, "cells": 3}, "tauc_gap_ev": {"mean": 1.568, "standard_error": 0.03, "cells": 6}, "mean_coordination": {"mean": 2.4, "standard_error": 0.005, "cells": 6}, "mean_bond_length_angstrom": {"mean": 2.424, "standard_error": 0.001, "cells": 6}, "formation_energy_ev_per_atom": {"mean": -0.033, "standard_error": 0.002, "cells": 6}, "reuss_lower_bound_on_youngs_modulus_gpa": null, "neighbours": {"As": {"As": {"number": 0.25, "median_distance_angstrom": 2.495}, "Se": {"number": 2.767, "median_distance_angstrom": 2.423}}, "Se": {"As": {"number": 1.844, "median_distance_angstrom": 2.423}, "Se": {"number": 0.144, "median_distance_angstrom": 2.353}}}, "spectrum": {"note": "Near and below the gap it includes the defect states that so fast a quench leaves. There one cell's transition can dominate, and so coarse a mesh can exaggerate it. Points that those lowest transitions dominate are left out.", "photon_energy_ev": [1.1, 1.6, 2.1, 2.6, 3.1, 3.6, 4.1, 4.6], "epsilon_2": [0.534, 0.772, 2.016, 5.276, 7.888, 9.28, 9.835, 9.817]}, "each_cells_hse06_gap_between_levels_at_gamma_ev": [1.329, null, 1.976, 1.457, 0.989, 1.004], "hse06_shift_of_the_spectrum_ev": 0.477, "each_cells_refractive_index": [2.795, 2.816, 2.767, 2.861, 2.826, 2.865], "notes_on_the_results": {"why_null": "Values of youngs_modulus_gpa and reuss_lower_bound_on_youngs_modulus_gpa that aren't known to be sound are left out.", "remarks": ["Cell 2 gave no response to a field. As VASP had left it, its gap in r²SCAN is under 0.25 eV, which is too narrow for a finite field.", "HSE06's highest filled and lowest empty levels at Γ may be a defect's.", "HSE06's shift is how much further apart it puts the six levels on each side of the gap, on average, than r²SCAN does.", "Tauc's line is fitted to the cells' mean r²SCAN spectrum of independent electrons, raised by HSE06's shift, where α is 100,000 to 400,000 cm⁻¹.", "The cells that have a spectrum have a mean density of 4.393 g/cm³.", "The index depends on the place and the shape of its cut. With a linear ramp from 0.2 eV below the cut to 0.2 eV above it, in place of the cap, it would be 2.838."]}, "run_times": ["melt and quench on a learned NEP in LAMMPS, and an anneal on PET-MAD-S 1.6, 6 runs (100 atoms): 1,158 to 1,281 s each on 4 vCPUs (AMD EPYC).", "r²SCAN+rVV10 relaxation in our DFT code, 6 runs (100 atoms): 86 to 178 s each on 8 vCPUs (AMD EPYC, Intel Xeon).", "r²SCAN optical spectrum and HSE06 levels in our DFT code, 6 runs (100 atoms): 147 to 213 s each on 16 vCPUs (AMD EPYC, Intel Xeon)."]}